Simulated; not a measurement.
{"formula": "Sr2SnO4", "space_group": "Cmce", "property": "Seebeck coefficient against doping and temperature", "of": {"carriers": "electrons"}, "method": {"name": "Boltzmann equation at a constant relaxation time, on r²SCAN's bands with spin–orbit coupling", "program": "The DFT code and BoltzTraP2 26.3.1", "known_error": "In our only tests with gaps over 1 eV in r²SCAN, on three oxides and TiCoSb, whose gaps reach 2.2 eV, it fell short of all 14 measured coefficients, typically by a third."}, "notes": ["BoltzTraP2 interpolated the bands from 128 k-points that symmetry leaves distinct, and misses further points near the edges by about 2 meV.", "Each mass is that of one parabolic band with as many electrons and the same conductivity or Seebeck coefficient.", "The values without an axis are for grains of all orientations side by side.", "While one sign of carrier conducts, the coefficient depends on how the relaxation time changes with energy, and not on its length. The second set of values has scattering in proportion to the density of states, which in doped crystals missed measurements by more, nearly always falling short, and sometimes had the wrong sign.", "The highest power factor is sought among the dopings of 10¹⁷ to 10²¹ per cm³ that give the coefficient the carriers' own sign, and leave the Fermi level within 0.5 eV of the gap.", "Doping only moves the Fermi level in the static crystal's bands, which is crude at 10²¹ per cm³. Phonon drag and polarons are left out, and whether the crystal can be so doped or so heated isn't calculated.", "The remaining notes are on the crystal's structure and ground state.", "The gap in r²SCAN is typically 20 to 30% too narrow, by our tests."], "caution": "Some of these results are doubtful; see the notes after them.", "structure": {"cell": {"a": 5.718, "b": 12.535, "c": 5.807}, "sites": [["Sr", "8f", 0, 0.1469, 0.4873], ["Sn", "4a", 0, 0, 0], ["O", "8e", 0.25, 0.4833, 0.25], ["O", "8f", 0, 0.1628, 0.0468]], "relaxed_in": "r²SCAN", "starting_structure": "a calculated one from the Materials Project"}, "values": {"net_doping_per_cm3": [1e+18, 1e+19, 1e+20, 1e+21], "seebeck_coefficient_microvolt_per_K": {"300 K": [-376, -188, -57, null], "600 K": [-467, -272, -106, null], "900 K": [-521, -325, -146, null]}, "seebeck_coefficient_with_scattering_by_density_of_states_microvolt_per_K": {"300 K": [-326, -146, -34, null], "600 K": [-416, -224, -69, null], "900 K": [-468, -273, -100, null]}, "seebeck_coefficient_by_axis_microvolt_per_K": {"a": {"300 K": [-376, -189, -57, null], "600 K": [-468, -274, -108, null], "900 K": [-523, -327, -149, null]}, "b": {"300 K": [-374, -186, -54, null], "600 K": [-463, -268, -101, null], "900 K": [-514, -317, -136, null]}, "c": {"300 K": [-377, -189, -58, null], "600 K": [-468, -274, -108, null], "900 K": [-524, -327, -149, null]}}, "conductivity_over_relaxation_time_1e18_per_ohm_m_s": {"300 K": [0.07, 0.69, 6.5, null], "600 K": [0.067, 0.67, 6.3, null], "900 K": [0.065, 0.64, 6.2, null]}, "conductivity_over_relaxation_time_by_axis_1e18_per_ohm_m_s": {"a": {"300 K": [0.076, 0.76, 7.2, null], "600 K": [0.074, 0.74, 7.1, null], "900 K": [0.072, 0.72, 7.0, null]}, "b": {"300 K": [0.056, 0.55, 5.0, null], "600 K": [0.053, 0.52, 4.8, null], "900 K": [0.05, 0.49, 4.5, null]}, "c": {"300 K": [0.077, 0.76, 7.2, null], "600 K": [0.075, 0.74, 7.1, null], "900 K": [0.073, 0.72, 7.0, null]}}, "fermi_level_above_the_conduction_band_bottom_eV": {"300 K": [-0.05, 0.02, 0.19, null], "600 K": [-0.15, -0.02, 0.17, null], "900 K": [-0.27, -0.09, 0.15, null]}, "conductivity_mass_in_electron_masses": {"300 K": [0.41, 0.41, 0.44, null], "600 K": [0.42, 0.42, 0.44, null], "900 K": [0.44, 0.44, 0.46, null]}, "seebeck_mass_in_electron_masses": {"300 K": [0.4, 0.4, 0.41, null], "600 K": [0.41, 0.41, 0.42, null], "900 K": [0.41, 0.41, 0.42, null]}, "highest_power_factor_over_relaxation_time_1e10_W_per_m_K2_s": {"300 K": 2.6, "600 K": 7.3, "900 K": 13}, "doping_at_that_power_factor_per_cm3": {"300 K": 2e+19, "600 K": 7e+19, "900 K": 1e+20}, "seebeck_coefficient_at_that_power_factor_microvolt_per_K": {"300 K": -129, "600 K": -132, "900 K": -134}, "gap_of_these_bands_eV": 3.67}, "ground_state": {"method": "r²SCAN", "program": "dft", "energy_above_hull_meV_per_atom": 0, "magnetic_order": "none"}, "notes_on_the_results": {"notes": ["The bands have a gap of 3.67 eV, against a gap of 3.67 eV without spin–orbit coupling.", "Within 0.3 eV of their bottom, the conduction bands have minima at Γ (one valley).", "A null Seebeck coefficient at one doping is where the Fermi level would lie over 0.5 eV beyond the gap, which wasn't calculated."]}, "run_times": {"this_property": ["r²SCAN+SOC single point with band energies, 3 runs (14 atoms, 48 k-points): from 26 s (bands at 42 k-points) to 73 s (bands at 97 k-points) on 16 vCPUs (AMD EPYC), summing to 2.1 min.", "BoltzTraP2, band interpolation and Boltzmann transport (14 atoms, 14 bands, 128 irreducible k-points): 7 s on 4 vCPUs (AMD EPYC).", "BoltzTraP2, band interpolation and search for valleys (14 atoms, 14 bands, 128 irreducible k-points): 3 s on 4 vCPUs (AMD EPYC).", "Together these used 34 vCPU-minutes."]}}